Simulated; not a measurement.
{"formula": "Zr3Ni2IrZn3", "space_group": "P-62m", "property": "relaxed structure and formation energy", "method": {"name": "r²SCAN", "program": "dft", "known_error": "On alloys and other crystals with few anions or none in our tests, it missed measured formation enthalpies by 0.05 eV per atom and volumes by 1.5% on average. Its competing phases and elements may have used any of our builds. Put on one zero, their energies agreed within 0.13 meV per atom in nine of ten, but about one magnetic run in fifty ended in another state."}, "notes": ["A learned potential took the relaxation's first steps, and DFT finished it. No distortion of lower symmetry was looked for, except any that an order of spins or orbitals brings, so the crystal may be unstable against one.", "The values with spin–orbit coupling rest on a further run, with no atom moved. All the others leave it out.", "The hull is built from a list of measured and predicted phases of these elements, in the same method. Most of those were relaxed by a learned potential and then loosely by DFT, which in a few left the potential's cell as it was.", "In our tests the cohesive energies of 22 transition metals missed by 0.4 eV per atom on average, and a compound carries its elements' errors in proportion.", "The states at the Fermi level are averaged over about 0.1 eV.", "The formation energy is relative to ω-Zr (lower in r²SCAN than its usual form), ferromagnetic fcc Ni, fcc Ir and hcp Zn.", "Our list of phases has no other structure of this formula, so none was compared."], "values": {"formation_energy_eV_per_atom": -0.496, "energy_above_hull_meV_per_atom": 73, "cohesive_energy_eV_per_atom": 4.71, "band_gap_eV": 0.0, "states_at_fermi_level_per_eV_per_atom": 0.64, "unenhanced_sommerfeld_coefficient_mJ_per_K2_per_mol_of_atoms": 1.5, "density_g_per_cm3": 9.05, "volume_Å3_per_atom": 15.88, "magnetic_order": "none", "formation_energy_with_spin_orbit_eV_per_atom": -0.495, "band_gap_with_spin_orbit_eV": 0.0, "states_at_fermi_level_with_spin_orbit_per_eV_per_atom": 0.63, "dimensions_of_bonding": 3, "is_polar": false, "nearest_neighbours_Å": {"Ni–Zn": 2.56, "Ir–Zn": 2.59, "Zr–Ni": 2.73}, "neighbours": {"Zr": "4 Ni at 2.73 Å, 1 Ir at 2.78 Å, 6 Zn (2 at 2.82 and 4 at 2.98 Å) and 2 Zr at 3.30 Å", "Ni": "3 Zn at 2.56 Å and 6 Zr at 2.73 Å", "Ir": "6 Zn at 2.59 Å and 3 Zr at 2.78 Å", "Zn": "2 Ni at 2.56 Å, 2 Ir at 2.59 Å and 6 Zr (2 at 2.82 and 4 at 2.98 Å)"}, "shortest_distances_of_other_pairs_Å": {"Ni–Ni": 3.3, "Ir–Ir": 3.3, "Zn–Zn": 3.3}, "lowest_mixture_of_other_formulas": [{"formula": "ZrNiZn", "space_group": "P-62m", "share_of_atoms": 0.667, "formation_energy_eV_per_atom": -0.448, "structure_is_from": "OQMD"}, {"formula": "ZrIrZn", "space_group": "Cmcm", "share_of_atoms": 0.333, "formation_energy_eV_per_atom": -0.81, "structure_is_from": "Alexandria"}], "energy_above_that_mixture_meV_per_atom": 73}, "structure": {"cell": {"a": 7.073, "c": 3.299}, "sites": [["Zr", "3f", 0.3937, 0, 0], ["Ni", "2d", "1/3", "2/3", 0.5], ["Ir", "1a", 0, 0, 0], ["Zn", "3g", 0.7176, 0, 0.5]], "relaxed_in": "r²SCAN", "before_relaxation": {"source": "a calculated one from the Open Quantum Materials Database", "space_group": "P-62m", "cell": {"a": 7.016, "c": 3.433}, "sites": [["Zr", "3f", 0.3976, 0, 0], ["Ni", "2d", "1/3", "2/3", 0.5], ["Ir", "1a", 0, 0, 0], ["Zn", "3g", 0.7227, 0, 0.5]]}}, "notes_on_the_results": {"notes": ["No lower state came from starting with parallel or opposed spins."]}, "run_times": {"relaxation_and_ground_state": ["The learned potential PET-OMat, first guess at the structure, which DFT may not use (9 atoms): 11 s on 4 vCPUs (AMD EPYC).", "r²SCAN single point, 11 runs: from 12 s (9 atoms, 275 k-points, light settings) to 51 s (18 atoms, 150 k-points, spin-polarised, light settings) on 4 vCPUs (Intel Xeon), summing to 4.8 min.", "r²SCAN single point, 3 runs (18 atoms, spin-polarised, light settings): from 21 s (216 k-points) to 55 s (198 k-points) on 16 vCPUs, summing to 98 s.", "r²SCAN relaxation (9 atoms, 297 k-points, 6 steps): 51 s on 4 vCPUs (Intel Xeon).", "r²SCAN single point with band energies (9 atoms, 432 k-points, bands at 162 k-points): 17 s on 16 vCPUs (Intel Xeon).", "r²SCAN single point with density of states (9 atoms, 144 k-points, 1,152-point k-mesh for the density of states): 25 s on 4 vCPUs (Intel Xeon).", "r²SCAN+SOC single point with density of states (9 atoms, 144 k-points, 1,152-point k-mesh for the density of states): 29 s on 16 vCPUs (Intel Xeon).", "Together these used 63 vCPU-minutes."]}}